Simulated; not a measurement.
{"formula": "ScFe2Ge2", "space_group": "I4/mmm", "property": "optical response and colour of a metal", "method": {"name": "r²SCAN", "program": "dft", "known_error": "In our tests on 21 metals, its reflectance near 633 nm missed the measured one by 4 percentage points in the median, but by 19 to 28 in copper, TiN and AuAl₂, and in an earlier test by 38 in VN."}, "notes": ["The spectrum is that of independent particles, without local fields or spin–orbit coupling. The free electrons' damping isn't calculated, but taken as 0.1 eV. The transitions between bands are smeared by 0.1 eV, and their lifetimes, which would smooth peaks and dips, are left out.", "A reflectance is a flat surface's at normal incidence, and the colour is that of its mirror reflection in daylight. They and ε are means over polarisations. The film is free-standing and has that mean ε, and the sunlight is AM1.5G. The sphere is far smaller than the wavelength, and a value for a range is a mean over photon energy.", "These are the figures of the magnetic order that is given, and can change much with that order. The plasma energy and colour can be far off if the moments are false.", "The lowest plasmon is taken as the first energy at which ε₁ rises through zero with an ε₂ under 2, or under 5 if that zero is sharp. The strongest peak of energy loss can lie far higher. Over 8 eV ε₁ often grazes zero, so the plasmon can be many eV wide, and another zero could have counted. Its energy hasn't been tested against measurement.", "The remaining notes are on the crystal's structure and ground state.", "r²SCAN puts the magnetic metals Cr, Fe and Co too low in energy beside many of their compounds, so one that has been made can seem unstable, most of all where that element is among its competing phases.", "r²SCAN can give a metal moments that are too large, or that the real one lacks, and can choose the wrong order."], "values": {"unscreened_plasma_energy_of_free_electrons_eV": 3.78, "least_unscreened_plasma_energy_over_polarisations_eV": 3.69, "polarisation_of_plasmon_and_onset": "none, as they are those of the mean ε", "lowest_plasmon_eV": 17.36, "interband_onset_eV": null, "reflectance_percent": {"450 nm": 43, "550 nm": 48, "633 nm": 54, "650 nm": 54}, "permittivity_at_633_nm": {"ε1": -1.4, "ε2": 18}, "interband_ε2": {"0.5 eV": 41, "0.75 eV": 37, "1 eV": 31, "1.25 eV": 25, "1.5 eV": 23, "2 eV": 17, "3 eV": 11, "5 eV": 9.7}, "plasmonic_quality_−ε1/ε2_at_633_nm": 0.08, "colour_CIELAB": {"L*": 75, "a*": 3, "b*": 6, "C*": 7}, "sunlight_absorbed_by_an_opaque_piece_percent": 46, "daylight_through_a_10_nm_film_percent": 30, "width_of_hyperbolic_range_eV": 0.0, "absorption_of_a_small_sphere_in_water_um2_per_um3": {"400 to 700 nm": 17, "700 to 1350 nm": 5.5}, "mean_interband_ε2_from_800_to_2500_nm": 31}, "structure": {"cell": {"a": 3.767, "c": 10.938}, "sites": [["Sc", "2a", 0, 0, 0], ["Fe", "4d", 0, 0.5, 0.25], ["Ge", "4e", 0, 0, 0.3905]], "relaxed_in": "r²SCAN", "starting_structure": "a calculated one from the Alexandria database"}, "ground_state": {"method": "r²SCAN", "program": "dft", "energy_above_hull_meV_per_atom": 20, "magnetic_order": "ferromagnetic"}, "notes_on_the_results": {"notes": ["The free electrons' plasma energy is 3.78 eV (3.7 across c and 4.0 along c). The mean ε₁ first rises through zero at 1.18 eV, but with an ε₂ of 27 that is too damped to count as a plasmon. The lowest zero that is sharp, or has little loss, is the plasmon at 17.36 eV.", "Up to 8 eV, the mean ε₂ of the transitions between bands has a local peak of 41 at 0.5 eV. It is already over 1 at 0.3 eV, the lowest energy that is looked at, so no onset is given. A clear window, in which it stays under 1 just above the plasmon, is looked for only where the plasmon lies under 5 eV.", "The absorption of a small sphere of it in water has no strong, clear peak between 0.5 and 5 eV, but rises to 45 μm² per μm³ by 5 eV. The sphere's plasmon needs ε₁ near −3.5 and a small ε₂.", "From 0.66 eV to 1.88 eV, ε₁ is negative for one polarisation and positive for another, and that is the widest of several such stretches. But to count as hyperbolic it has to be larger in size than ε₂ in both, and no such range is 0.05 eV wide. Within that stretch it comes nearest at 1.19 eV, where ε is 4.7 + 26i across c and −8.9 + 26i along c."]}, "run_times": {"this_property": ["r²SCAN single point with independent-particle optics (5 atoms, 1,568 k-points, 784-point k-mesh for the optics, 79 bands, k·p interpolation between the k-points, spin-polarised): 92 s on 4 vCPUs (AMD EPYC)."]}}